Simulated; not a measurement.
{"material": "amorphous SiO₂/largely crystalline HfO₂ with an oxide layer of 50% Mg and 50% Th", "family": "dipole layers between amorphous silica and largely crystalline hafnia", "design": {"dopant": "Th", "codopant": "Mg", "share": 50}, "added_cations_1e14_per_cm2": {"Mg": 3.63, "Th": 3.63}, "method": "Learned potentials made this structure. NEP89 quenched the two films, and PET-MAD relaxed them, and then, with every mass set to 25 u, melted the middle of the stack at 5000 K, held it at 3200 K for 4.5 ps, cooled it to 1400 K in 9 ps and then to 100 K, and relaxed it. r²SCAN at 500 eV (PAW, Γ point, dipole correction) then relaxed it for up to 12 steps, towards 0.12 eV/Å. Atoms tagged 0 stayed where the potentials put them, and those tagged 2 moved as one body. The undoped stacks' and crystalline oxides' values were calculated beforehand in the DFT code, with the same PAW files. A threshold shift is the vacuum step of a blank, which is the same stack with a layer of HfO₂, less this stack's.", "check_against_measurements": "This method missed its check: for six elements, differences between mean shifts were 0.32 V off, where 0.25 was allowed and predicting no change gives 0.44. That supports a large change's direction, and not its size. The other quantities are unchecked. No measured shift was compared for Th.", "limits": "There is no silicon channel, gate metal or fixed charge, and the layer was put at the interface by hand. The potentials have no explicit long-range electrostatics. PET-MAD's energies favour large dipoles more than r²SCAN's do, so it probably exaggerates differences between layers. The slab's free faces can set its gap. The melt's height is fixed by an assumed volume for each oxide, which the added thickness mostly repeats.", "note": "This is one small glass. Its step scatters from glass to glass by 0.6 to 1.2 V, depending on the layer, so only the mean of many is a prediction. A state's shares are as the DFT code divides it among the atoms, and another division would give other shares.", "zero_of_the_shifts": "The blank only adds HfO₂ to HfO₂, which should shift nothing, yet its vacuum step lies 0.26 ± 0.05 V from that of the stack with no layer, for an unknown cause. So the zero of these shifts is unsure by about that much, and those from the blank were mostly more negative than the measured ones.", "threshold_shift_of_all_cells_V": {"mean": -0.279, "standard_error": 0.066, "cells": 128, "mean_from_the_stack_with_no_layer": -0.014}, "r2SCAN": {"vacuum_step_hafnia_less_silica_eV": 0.202, "slab_gap_eV": 3.53, "highest_filled_state_shares": {"O": 0.95, "Si": 0.0, "Hf": 0.04, "Th": 0.0, "Mg": 0.0}, "lowest_empty_state_shares": {"O": 0.63, "Si": 0.35, "Hf": 0.0, "Th": 0.0, "Mg": 0.01}, "threshold_shift_V": -1.177, "largest_force_left_eV_per_angstrom": 0.806, "dopants": {"Mg": {"effective_coordination_number": 3.72, "oxygen_bond_angstrom": 1.951, "share_of_its_oxygens_on_Si": 0.67, "share_of_its_oxygens_on_Hf": 0.33}, "Th": {"effective_coordination_number": 6.57, "oxygen_bond_angstrom": 2.393, "share_of_its_oxygens_on_Si": 0.38, "share_of_its_oxygens_on_Hf": 0.75}}, "Si_O_Si_bridges": 38, "oxygens_on_one_Si": 18, "O_O_bonds": 0}, "structure_from_the_learned_potentials": {"cell_angstrom": [10.5, 10.5, 29.0], "elements": "O O O O O O Si O Si Si Si O O O O O Si Si Si O O O O O O Si Si Si O O O Si O O O O Si O O O O Si O O O O Si Si O O Si Si O O Si O O O O O Si Si Si Si O O O Si O O O Si O O Hf O O Hf O Hf O O O Hf O Hf O O O O Hf O Hf Hf Hf Hf O O O O O O Hf O O O Hf O Hf O O O O Hf O O Hf Hf O O O Hf O O Hf O Hf O O O Hf Hf O O O Hf Hf O O O O Hf O O O O O O Th O Mg Mg O Th Th Mg Mg O O O O Th O O", "tags": "10111001101101000101001001100010000101111001000010001111001111100101010121112212222122111221211121121122211112112222121221122112211122122111222111111111111111111111", "positions_angstrom": [[7.694, 2.135, 10.261], [5.072, 6.774, 6.491], [3.743, 4.421, 10.666], [7.654, 2.787, 12.977], [0.219, 1.56, 16.645], [7.881, 7.636, 6.153], [1.552, 8.604, 6.496], [5.453, 9.146, 10.211], [4.414, 5.59, 9.748], [4.148, 9.952, 6.328], [6.927, 8.817, 9.641], [3.987, 6.991, 10.42], [2.979, 3.093, 6.398], [8.989, 4.854, 20.202], [3.766, 5.393, 8.22], [9.77, 1.144, 8.585], [4.413, 2.364, 6.629], [4.384, 8.372, 11.18], [8.202, 1.289, 8.989], [2.949, 9.124, 11.223], [1.189, 4.68, 7.98], [5.832, 3.13, 6.321], [1.397, 0.64, 11.82], [2.469, 7.542, 7.36], [9.342, 5.638, 5.432], [9.813, 1.877, 15.336], [2.946, 0.189, 11.634], [9.357, 4.074, 5.879], [6.7, 7.83, 8.345], [0.802, 9.751, 7.359], [0.41, 5.742, 10.376], [0.252, 5.694, 8.841], [4.373, 0.968, 5.781], [9.897, 6.681, 7.84], [2.63, 5.498, 5.897], [6.037, 5.543, 9.849], [3.447, 0.871, 8.782], [5.734, 9.423, 15.163], [6.974, 0.381, 12.306], [10.03, 9.159, 12.407], [9.494, 1.15, 11.673], [7.42, 2.819, 6.601], [1.883, 1.278, 8.599], [6.692, 6.126, 12.459], [0.444, 3.66, 5.791], [4.423, 2.023, 8.218], [1.805, 4.212, 6.523], [0.62, 0.262, 8.599], [7.636, 7.711, 10.676], [3.784, 10.035, 7.921], [9.432, 7.019, 6.3], [6.34, 7.835, 6.767], [3.655, 0.457, 13.033], [8.486, 5.2, 10.689], [7.128, 6.091, 10.947], [2.62, 8.096, 15.427], [8.34, 2.939, 5.193], [7.462, 1.465, 7.534], [1.745, 6.995, 17.659], [3.679, 0.909, 10.378], [9.821, 5.231, 11.638], [3.427, 4.413, 12.262], [2.308, 6.61, 16.092], [3.541, 6.37, 6.946], [8.438, 3.956, 7.277], [7.763, 10.17, 9.35], [2.795, 9.296, 5.623], [7.914, 1.645, 11.878], [5.598, 9.187, 6.203], [0.36, 9.878, 9.941], [0.24, 7.899, 5.756], [10.469, 10.327, 11.484], [7.872, 3.083, 21.789], [3.815, 1.283, 20.039], [5.161, 8.263, 18.332], [7.704, 7.888, 14.37], [7.872, 10.084, 21.789], [4.034, 1.329, 22.286], [5.713, 1.692, 14.882], [1.368, 6.578, 23.381], [7.916, 1.331, 23.746], [10.4, 6.58, 21.987], [10.4, 3.08, 21.989], [10.285, 1.267, 18.576], [2.663, 4.829, 23.757], [1.369, 3.078, 23.382], [6.608, 8.22, 19.72], [6.488, 9.907, 17.814], [6.252, 4.856, 15.29], [7.916, 4.83, 23.744], [6.623, 3.078, 23.376], [1.173, 10.092, 18.14], [9.286, 4.829, 22.274], [2.634, 6.489, 19.594], [5.344, 4.986, 17.28], [7.6, 10.155, 19.649], [0.222, 1.328, 23.802], [3.804, 4.833, 20.294], [8.99, 1.271, 20.184], [5.476, 1.328, 23.807], [5.014, 8.479, 12.666], [3.843, 9.792, 18.034], [1.369, 10.078, 23.382], [0.222, 4.83, 23.803], [2.622, 6.582, 21.8], [6.603, 1.47, 19.38], [10.496, 8.298, 18.384], [3.872, 8.374, 20.134], [7.695, 3.176, 19.521], [10.398, 10.078, 21.99], [1.374, 1.704, 19.589], [1.501, 4.736, 19.25], [5.147, 10.078, 21.994], [6.623, 6.577, 23.375], [2.663, 1.332, 23.758], [5.476, 8.327, 23.807], [5.501, 0.109, 13.65], [9.286, 1.329, 22.274], [6.563, 3.096, 17.07], [2.621, 3.083, 21.798], [7.873, 6.582, 21.789], [7.916, 6.584, 19.676], [6.24, 7.207, 16.894], [2.664, 8.331, 23.756], [4.035, 8.328, 22.284], [9.116, 8.33, 20.123], [2.615, 10.04, 19.648], [5.476, 4.828, 23.807], [7.915, 8.33, 23.743], [10.418, 3.95, 12.332], [2.833, 3.187, 19.648], [7.18, 3.055, 15.029], [0.222, 8.327, 23.804], [5.147, 3.078, 21.994], [4.313, 6.434, 18.459], [6.623, 10.077, 23.376], [9.286, 8.328, 22.273], [1.378, 8.21, 19.854], [9.06, 10.039, 18.256], [9.313, 6.598, 18.197], [5.147, 6.578, 21.992], [4.034, 4.828, 22.285], [2.621, 10.084, 21.8], [6.714, 4.978, 18.966], [9.716, 6.274, 12.829], [3.972, 5.596, 13.096], [0.335, 1.292, 14.237], [2.583, 3.215, 12.722], [5.022, 1.33, 17.36], [3.211, 1.023, 16.108], [8.663, 7.888, 12.709], [10.362, 5.002, 14.294], [3.818, 5.865, 16.045], [1.676, 10.139, 15.75], [5.513, 6.905, 14.39], [10.205, 4.828, 18.564], [0.864, 2.336, 12.695], [9.33, 3.448, 15.146], [8.357, 1.109, 15.452], [4.068, 3.423, 17.98], [1.186, 5.706, 15.407], [7.946, 9.183, 16.087], [10.213, 8.796, 16.325], [9.275, 3.075, 18.317]]}, "structure_after_r2SCAN": {"cell_angstrom": [10.5, 10.5, 29.0], "elements": "O O O O O O Si O Si Si Si O O O O O Si Si Si O O O O O O Si Si Si O O O Si O O O O Si O O O O Si O O O O Si Si O O Si Si O O Si O O O O O Si Si Si Si O O O Si O O O Si O O Hf O O Hf O Hf O O O Hf O Hf O O O O Hf O Hf Hf Hf Hf O O O O O O Hf O O O Hf O Hf O O O O Hf O O Hf Hf O O O Hf O O Hf O Hf O O O Hf Hf O O O Hf Hf O O O O Hf O O O O O O Th O Mg Mg O Th Th Mg Mg O O O O Th O O", "tags": "10111001101101000101001001100010000101111001000010001111001111100101010121112212222122111221211121121122211112112222121221122112211122122111222111111111111111111111", "positions_angstrom": [[7.771, 2.157, 10.267], [5.072, 6.774, 6.491], [4.327, 4.201, 10.48], [8.132, 2.815, 12.921], [1.182, 1.567, 16.324], [7.881, 7.636, 6.153], [1.552, 8.604, 6.496], [5.73, 9.097, 10.318], [4.811, 5.45, 9.566], [4.148, 9.952, 6.328], [7.119, 8.788, 9.591], [4.485, 6.799, 10.348], [2.979, 3.093, 6.398], [9.787, 4.712, 19.797], [3.766, 5.393, 8.22], [9.77, 1.144, 8.585], [4.413, 2.364, 6.629], [4.694, 8.172, 11.173], [8.202, 1.289, 8.989], [3.207, 8.837, 11.112], [1.189, 4.68, 7.98], [5.832, 3.13, 6.321], [1.57, 0.406, 11.631], [2.469, 7.542, 7.36], [9.342, 5.638, 5.432], [10.628, 1.869, 15.129], [3.108, -0.113, 11.535], [9.357, 4.074, 5.879], [6.7, 7.83, 8.345], [0.802, 9.751, 7.359], [1.071, 5.993, 10.182], [0.252, 5.694, 8.841], [4.373, 0.968, 5.781], [9.897, 6.681, 7.84], [2.63, 5.498, 5.897], [6.492, 5.394, 9.504], [3.447, 0.871, 8.782], [6.502, 9.188, 14.884], [6.965, 0.535, 12.344], [10.129, 9.024, 12.368], [9.568, 0.97, 11.586], [7.42, 2.819, 6.601], [1.883, 1.278, 8.599], [7.599, 5.926, 12.017], [0.444, 3.66, 5.791], [4.423, 2.023, 8.218], [1.805, 4.212, 6.523], [0.62, 0.262, 8.599], [8.078, 7.632, 10.32], [3.784, 10.035, 7.921], [9.432, 7.019, 6.3], [6.34, 7.835, 6.767], [3.751, 0.092, 12.972], [9.337, 5.266, 10.044], [7.72, 5.975, 10.455], [3.388, 7.932, 15.117], [8.34, 2.939, 5.193], [7.462, 1.465, 7.534], [2.447, 6.847, 17.332], [3.783, 0.758, 10.345], [10.62, 5.203, 11.318], [4.157, 4.137, 12.094], [3.03, 6.47, 15.794], [3.541, 6.37, 6.946], [8.438, 3.956, 7.277], [7.839, 10.182, 9.304], [2.795, 9.296, 5.623], [8.072, 1.616, 11.852], [5.598, 9.187, 6.203], [0.351, 9.773, 9.861], [0.24, 7.899, 5.756], [10.562, 10.194, 11.429], [8.686, 2.941, 21.415], [4.627, 1.17, 19.616], [5.935, 8.139, 18.061], [8.363, 7.484, 14.271], [8.686, 9.942, 21.416], [4.848, 1.187, 21.912], [6.517, 1.571, 14.945], [2.182, 6.436, 23.007], [8.73, 1.189, 23.372], [11.214, 6.438, 21.613], [11.214, 2.938, 21.615], [11.093, 1.102, 18.206], [3.477, 4.687, 23.383], [2.183, 2.936, 23.008], [7.408, 8.072, 19.401], [7.297, 9.748, 17.48], [6.935, 4.679, 15.182], [8.73, 4.689, 23.37], [7.437, 2.936, 23.002], [1.975, 9.943, 17.704], [10.1, 4.687, 21.9], [3.364, 6.351, 19.276], [6.066, 4.874, 17.102], [8.45, 9.983, 19.298], [1.036, 1.187, 23.428], [4.573, 4.673, 19.913], [9.822, 1.098, 19.801], [6.29, 1.186, 23.433], [5.311, 8.184, 12.64], [4.643, 9.684, 17.756], [2.183, 9.936, 23.008], [1.036, 4.688, 23.429], [3.436, 6.44, 21.426], [7.413, 1.283, 19.112], [11.269, 8.162, 17.988], [4.638, 8.24, 19.797], [8.471, 3.046, 19.082], [11.212, 9.936, 21.616], [2.165, 1.457, 19.282], [2.244, 4.594, 18.906], [5.961, 9.937, 21.62], [7.437, 6.436, 23.001], [3.477, 1.19, 23.384], [6.29, 8.186, 23.433], [5.65, 0.121, 13.862], [10.1, 1.187, 21.9], [7.426, 2.993, 17.071], [3.435, 2.941, 21.425], [8.687, 6.441, 21.415], [8.714, 6.442, 19.321], [6.873, 6.985, 16.638], [3.478, 8.189, 23.382], [4.849, 8.186, 21.91], [9.925, 8.204, 19.733], [3.351, 9.902, 19.296], [6.29, 4.686, 23.433], [8.729, 8.188, 23.37], [11.094, 3.778, 11.751], [3.55, 3.061, 19.313], [7.939, 2.943, 14.95], [1.036, 8.185, 23.43], [5.961, 2.937, 21.62], [5.01, 6.332, 18.167], [7.437, 9.936, 23.002], [10.1, 8.187, 21.9], [2.136, 8.111, 19.49], [9.87, 9.887, 17.842], [10.075, 6.474, 17.786], [5.961, 6.436, 21.618], [4.848, 4.686, 21.912], [3.435, 9.943, 21.426], [7.443, 4.913, 18.73], [10.337, 6.077, 12.601], [4.826, 5.259, 12.9], [0.986, 1.227, 13.942], [3.296, 2.96, 12.589], [5.841, 1.176, 17.317], [4.309, 0.448, 15.531], [8.992, 7.47, 12.464], [10.945, 5.023, 14.131], [4.505, 5.696, 15.79], [2.356, 9.987, 15.299], [6.13, 6.752, 14.274], [10.98, 4.693, 18.149], [1.51, 2.263, 12.417], [10.099, 3.418, 14.914], [9.198, 1.091, 15.346], [4.773, 3.247, 17.63], [1.909, 5.588, 15.087], [8.706, 9.138, 15.659], [10.986, 8.693, 15.873], [10.093, 2.913, 17.933]]}, "run_times": ["melt and quench of 2 cells with the learned potential PET-MAD, 64 runs (164 atoms): 2,047 to 6,307 s each on 4 vCPUs (AMD EPYC, Intel Xeon).", "r²SCAN relaxation, 128 runs (164 atoms): 174 to 1,179 s each on 16 vCPUs (AMD EPYC, Intel Xeon).", "HSE06 single point, 4 runs (164 atoms): 700 to 747 s each on 16 vCPUs (AMD EPYC)."]}